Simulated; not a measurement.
{"series": "H in the O vacancy → the vacancy + H on a nearby anion, in a cell of charge +1, at the vacancy that O102 leaves in a stack of amorphous HfO₂ on amorphous InGa₃Zn₂O₈, and in stacks made from the same glass, by the channel's share of In among In and Ga", "what_changes": "the channel's share of In among In and Ga, and with it the glass's own bonds and built-in field, as it rearranged when its cations were replaced. So a change between members is partly an accident of this small cell, and needn't have the sign of the mean over a film", "about": "These values are gathered from the members' own records, and the series may have further members that aren't given here. A pair of members is compared in the methods that have both. The methods disagree on it if two put it in opposite orders, each by more than any stated margin, and it's otherwise too close to tell if one is within that margin. Signs are counted likewise. A percentage is null where the mean size is within the margin. Agreement between methods doesn't show that they're right.", "quantities": [{"quantity": "the barrier from the start, in eV", "methods_and_checks": ["Plane-wave PAW DFT, with waves that fade out about a cutoff of 510 eV and end at 561, the one k-point (¼, ¼, ¼) and 0.01 eV of Gaussian smearing. A learned potential proposed each route, and r²SCAN and HSE06 each relaxed its ends and its elastic band, unless a member's note says otherwise. The other hybrids are single points on HSE06's path, and the other functionals on r²SCAN's. Each member has its own lowest route, so the partner atoms can differ, as well as what the series changes. A route has a start and an end. Each is this route's own local minimum, with the reactants or the products side by side, and their lowest form can lie well under it. Against 10 measured activation energies of H₂'s reaction with dangling bonds and of the H's loss, with zero-point terms, HSE06 was 0.35 eV off on average (16% of their size). That missed our marks, but beat predicting no change between like cases. The others' mean misses were: HISS 0.36 eV (17%), r²SCAN 0.39 eV (18%). At the Si and Ge of a channel, its barriers counted from H₂ in the gas were on average 0.33 eV too low (21%), and its energies to free an H atom 0.48 eV too high (18%). Some of the measured barriers count from H₂ dissolved in the oxide, which could move that first error by 0.1 eV (6%) either way. Those are all in Si, SiGe, SiC or SiO₂, and no other material's, passivant's or step's energy was checked."], "members": [{"member": "25%: a vacancy of O, with amorphous InGa₃Zn₂O₈", "note": "In r²SCAN another route's end, with the products placed otherwise, lies 0.22 eV under this one's, so the barrier from there is that much higher. The two paths differ in whether In39–O125 changes, so some of the functionals' spread may come from that.", "HSE06": 1.48, "HISS": 1.7, "r²SCAN": 1.48}, {"member": "50%: a vacancy of O, with amorphous InGaZnO₄", "note": "The two paths differ in whether Zn53–O99 changes, so some of the functionals' spread may come from that.", "HSE06": 1.65, "HISS": 1.95, "r²SCAN": 1.62}, {"member": "75%: a vacancy of O, with amorphous In₃GaZn₂O₈", "note": "In r²SCAN another route's start, with the reactants placed otherwise, lies 0.10 eV under this one's, so the barrier from there is that much higher. In r²SCAN another route's end, with the products placed otherwise, lies 0.51 eV under this one's, so the barrier from there is that much higher.", "HSE06": 1.15, "HISS": 1.44, "r²SCAN": 1.07}], "agreement": {"margin": 0.05, "all methods": {"on_each_member's_sign": {"agree": 3, "disagree": 0}, "on_each_pair's_order": {"agree": 3, "disagree": 0}}, "HISS against HSE06": {"on_each_member's_sign": {"agree": 3, "disagree": 0}, "on_each_pair's_order": {"agree": 3, "disagree": 0}, "mean_difference": 0.27, "mean_absolute_difference_as_percent_of_the_mean_size": 18.9, "mean_absolute_difference_in_changes_between_members_as_percent_of_their_mean_size": 16.0}, "r²SCAN against HSE06": {"on_each_member's_sign": {"agree": 3, "disagree": 0}, "on_each_pair's_order": {"agree": 3, "disagree": 0}, "mean_difference": -0.0367, "mean_absolute_difference_as_percent_of_the_mean_size": 2.6, "mean_absolute_difference_in_changes_between_members_as_percent_of_their_mean_size": 16.0}}}, {"quantity": "the reverse barrier, in eV", "methods_and_checks": ["Plane-wave PAW DFT, with waves that fade out about a cutoff of 510 eV and end at 561, the one k-point (¼, ¼, ¼) and 0.01 eV of Gaussian smearing. A learned potential proposed each route, and r²SCAN and HSE06 each relaxed its ends and its elastic band, unless a member's note says otherwise. The other hybrids are single points on HSE06's path, and the other functionals on r²SCAN's. Each member has its own lowest route, so the partner atoms can differ, as well as what the series changes. A route has a start and an end. Each is this route's own local minimum, with the reactants or the products side by side, and their lowest form can lie well under it. Against 10 measured activation energies of H₂'s reaction with dangling bonds and of the H's loss, with zero-point terms, HSE06 was 0.35 eV off on average (16% of their size). That missed our marks, but beat predicting no change between like cases. The others' mean misses were: HISS 0.36 eV (17%), r²SCAN 0.39 eV (18%). At the Si and Ge of a channel, its barriers counted from H₂ in the gas were on average 0.33 eV too low (21%), and its energies to free an H atom 0.48 eV too high (18%). Some of the measured barriers count from H₂ dissolved in the oxide, which could move that first error by 0.1 eV (6%) either way. Those are all in Si, SiGe, SiC or SiO₂, and no other material's, passivant's or step's energy was checked."], "members": [{"member": "25%: a vacancy of O, with amorphous InGa₃Zn₂O₈", "note": "In r²SCAN another route's end, with the products placed otherwise, lies 0.22 eV under this one's, so the barrier from there is that much higher. The two paths differ in whether In39–O125 changes, so some of the functionals' spread may come from that.", "HSE06": 0.44, "HISS": 0.46, "r²SCAN": 0.34}, {"member": "50%: a vacancy of O, with amorphous InGaZnO₄", "note": "The two paths differ in whether Zn53–O99 changes, so some of the functionals' spread may come from that.", "HSE06": 1.54, "HISS": 1.67, "r²SCAN": 1.42}, {"member": "75%: a vacancy of O, with amorphous In₃GaZn₂O₈", "note": "In r²SCAN another route's start, with the reactants placed otherwise, lies 0.10 eV under this one's, so the barrier from there is that much higher. In r²SCAN another route's end, with the products placed otherwise, lies 0.51 eV under this one's, so the barrier from there is that much higher.", "HSE06": 0.96, "HISS": 1.05, "r²SCAN": 0.76}], "agreement": {"margin": 0.05, "all methods": {"on_each_member's_sign": {"agree": 3, "disagree": 0}, "on_each_pair's_order": {"agree": 3, "disagree": 0}}, "HISS against HSE06": {"on_each_member's_sign": {"agree": 3, "disagree": 0}, "on_each_pair's_order": {"agree": 3, "disagree": 0}, "mean_difference": 0.08, "mean_absolute_difference_as_percent_of_the_mean_size": 8.2, "mean_absolute_difference_in_changes_between_members_as_percent_of_their_mean_size": 10.0}, "r²SCAN against HSE06": {"on_each_member's_sign": {"agree": 3, "disagree": 0}, "on_each_pair's_order": {"agree": 3, "disagree": 0}, "mean_difference": -0.14, "mean_absolute_difference_as_percent_of_the_mean_size": 14.3, "mean_absolute_difference_in_changes_between_members_as_percent_of_their_mean_size": 9.1}}}, {"quantity": "the reaction energy, in eV", "methods_and_checks": ["Plane-wave PAW DFT, with waves that fade out about a cutoff of 510 eV and end at 561, the one k-point (¼, ¼, ¼) and 0.01 eV of Gaussian smearing. A learned potential proposed each route, and r²SCAN and HSE06 each relaxed its ends and its elastic band, unless a member's note says otherwise. The other hybrids are single points on HSE06's path, and the other functionals on r²SCAN's. Each member has its own lowest route, so the partner atoms can differ, as well as what the series changes. A route has a start and an end. Each is this route's own local minimum, with the reactants or the products side by side, and their lowest form can lie well under it. Against 10 measured activation energies of H₂'s reaction with dangling bonds and of the H's loss, with zero-point terms, HSE06 was 0.35 eV off on average (16% of their size). That missed our marks, but beat predicting no change between like cases. The others' mean misses were: HISS 0.36 eV (17%), r²SCAN 0.39 eV (18%). At the Si and Ge of a channel, its barriers counted from H₂ in the gas were on average 0.33 eV too low (21%), and its energies to free an H atom 0.48 eV too high (18%). Some of the measured barriers count from H₂ dissolved in the oxide, which could move that first error by 0.1 eV (6%) either way. Those are all in Si, SiGe, SiC or SiO₂, and no other material's, passivant's or step's energy was checked."], "members": [{"member": "25%: a vacancy of O, with amorphous InGa₃Zn₂O₈", "note": "In r²SCAN another route's end, with the products placed otherwise, lies 0.22 eV under this one's, so the barrier from there is that much higher. The two paths differ in whether In39–O125 changes, so some of the functionals' spread may come from that.", "HSE06": 1.04, "HISS": 1.24, "r²SCAN": 1.14}, {"member": "50%: a vacancy of O, with amorphous InGaZnO₄", "note": "The two paths differ in whether Zn53–O99 changes, so some of the functionals' spread may come from that.", "HSE06": 0.11, "HISS": 0.28, "r²SCAN": 0.19}, {"member": "75%: a vacancy of O, with amorphous In₃GaZn₂O₈", "note": "In r²SCAN another route's start, with the reactants placed otherwise, lies 0.10 eV under this one's, so the barrier from there is that much higher. In r²SCAN another route's end, with the products placed otherwise, lies 0.51 eV under this one's, so the barrier from there is that much higher.", "HSE06": 0.19, "HISS": 0.39, "r²SCAN": 0.31}], "agreement": {"margin": 0.05, "all methods": {"on_each_member's_sign": {"agree": 3, "disagree": 0}, "on_each_pair's_order": {"agree": 3, "disagree": 0}}, "HISS against HSE06": {"on_each_member's_sign": {"agree": 3, "disagree": 0}, "on_each_pair's_order": {"agree": 3, "disagree": 0}, "mean_difference": 0.19, "mean_absolute_difference_as_percent_of_the_mean_size": 42.5, "mean_absolute_difference_in_changes_between_members_as_percent_of_their_mean_size": 3.2}, "r²SCAN against HSE06": {"on_each_member's_sign": {"agree": 3, "disagree": 0}, "on_each_pair's_order": {"agree": 3, "disagree": 0}, "mean_difference": 0.1, "mean_absolute_difference_as_percent_of_the_mean_size": 22.4, "mean_absolute_difference_in_changes_between_members_as_percent_of_their_mean_size": 4.3}}}]}